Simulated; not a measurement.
{"formula": "Sr3Ca4Sn4", "space_group": "Immm", "property": "effective masses", "method": {"name": "r²SCAN without spin–orbit coupling or phonons, as the bare bands' conductivity masses, averaged over each edge's carriers at 300 K", "program": "The DFT code and BoltzTraP2 26.3.1", "known_error": "In our tests against HSE06 with spin–orbit coupling, r²SCAN's mean masses were 8% off for the electrons of 12 semiconductors and 13% off for the holes of nine, which were mostly too light."}, "notes": ["A carrier's mass is the harmonic mean over directions.", "The distance to the next band is the least at one k-point, among the states within 0.1 eV of the edge.", "Spin–orbit coupling on its heavy atoms can change the masses markedly.", "Values are capped at 50 mₑ. A heavier mass is only rough, and the interpolation's noise can make it far too light.", "Coordinates of k are in the reciprocal axes of the conventional cell."], "caution": "The crystal's structure or ground state is in some doubt; see the notes after the results.", "structure": {"cell": {"a": 5.211, "b": 8.359, "c": 17.514}, "sites": [["Sr", "2a", 0, 0, 0], ["Sr", "4j", 0.5, 0, 0.3931], ["Ca", "8l", 0, 0.2907, 0.3261], ["Sn", "4h", 0, 0.1827, 0.5], ["Sn", "4i", 0, 0, 0.2103]], "relaxed_in": "r²SCAN", "starting_structure": "a calculated one from the Alexandria database"}, "values": {"electron_mass_mₑ": 0.47, "electron_masses_by_direction_mₑ": {"along b": 0.18, "along a": 1.6, "along c": 8.4}, "electron_density_of_states_mass_mₑ": 1.6, "effective_density_of_conduction_states_at_300_K_per_cm3": 5.1e+19, "conduction_bottom_at": "zone-boundary point k = (0, 0.5, 0.5)", "distance_to_the_next_conduction_band_eV": 0.65, "hole_mass_mₑ": 0.72, "hole_masses_by_direction_mₑ": {"along a": 0.29, "along b": 1.5, "along c": "over 50"}, "hole_density_of_states_mass_mₑ": 2.0, "effective_density_of_valence_states_at_300_K_per_cm3": 7.3e+19, "valence_top_at": "zone-boundary point k = (0, 0.5, 0.5)", "distance_to_the_next_valence_band_eV": 0.11}, "ground_state": {"method": "r²SCAN", "program": "dft", "energy_above_hull_meV_per_atom": 64, "magnetic_order": "none"}, "notes_on_the_results": {"notes": ["Holes, whose edge lies at the zone-boundary point k = (0, 0.5, 0.5): 0.29 mₑ along a, 1.47 along b and 160 along c, with a harmonic mean of 0.72. Their density-of-states mass, with all bands and valleys, is 2.04 mₑ. At the edge's own wavevector, the next band lies 0.20 eV lower. Among the states within 0.1 eV of the edge, that vertical distance falls to about 0.11 eV.", "The remaining notes are on the crystal's structure and ground state.", "In r²SCAN, a gap as narrow as this crystal's is often half the real one, or less."]}, "run_times": {"this_property": ["r²SCAN single point with band energies, 2 runs (11 atoms, 60 k-points): 12 s (bands at 1 k-point) and 35 s (bands at 30 k-points) on 4 vCPUs (Intel Xeon).", "r²SCAN single point with band energies, 5 runs (11 atoms, 60 k-points): from 9 s (bands at 254 k-points) to 34 s (bands at 182 k-points) on 16 vCPUs, summing to 81 s.", "BoltzTraP2, band interpolation and Boltzmann transport (11 atoms, 4 bands, 692 irreducible k-points): 17 s on 4 vCPUs (AMD EPYC).", "Together these used 26 vCPU-minutes."]}}